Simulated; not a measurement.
{"formula": "Sc6ReO12", "space_group": "R-3", "property": "band gap", "method": {"name": "HSE06, without phonons or spin–orbit coupling", "program": "dft", "known_error": "In our one test on a magnet of a 4d or 5d metal HSE06's gap was about 2 eV wider than the measured one, and in 44 magnetic insulators of 3d metals it missed by 0.7 eV on average."}, "notes": ["Whether the gap is direct is judged in the zone of the magnetic cell, which is twice as large as the crystal's primitive cell and folds its bands.", "Spin–orbit coupling, which is left out, may change this gap.", "An atomic sphere holds only a third to three quarters of a 4d or 5d ion's spin.", "The remaining notes are on the crystal's structure and ground state.", "The magnetic orders were compared without spin–orbit coupling, which is strong on Re, and can change which is lowest.", "r²SCAN can choose the wrong magnetic order, or give one to a crystal that really has none."], "caution": "Some of these results are doubtful; see the notes after them.", "values": {"band_gap_eV": 1.75, "gap_type": "indirect, but nearly direct", "least_direct_gap_eV": 1.78, "band_gap_with_spin_orbit_eV": null, "sizes_of_the_largest_moments_within_atomic_spheres_μB": {"Re": 0.46}}, "structure": {"cell": {"a": 9.25, "c": 8.698}, "sites": [["Sc", "18f", 0.0329, 0.2489, 0.6401], ["Re", "3a", 0, 0, 0], ["O", "18f", 0.0243, 0.1858, 0.8818], ["O", "18f", 0.0245, 0.217, 0.3945]], "relaxed_in": "r²SCAN", "starting_structure": "a calculated one from the Materials Project"}, "ground_state": {"method": "r²SCAN", "program": "dft", "energy_above_hull_meV_per_atom": 14, "band_gap_eV": 0.57, "band_gap_with_spin_orbit_eV": 0.5, "magnetic_order": "antiferromagnetic", "kind_of_order_is_decided_in_this_method": false}, "notes_on_the_results": {"notes": ["HSE06 can hold up moments and open a false gap in a compound of a 4d or 5d metal that is really a metal, as many ruthenates and molybdates are.", "HSE06 with spin–orbit coupling isn't set up here for magnets. The change that the coupling makes in r²SCAN would leave a gap of 1.68 eV, but what it does to this partly filled shell there needn't hold in HSE06.", "The remaining notes are on the crystal's structure and ground state.", "The magnetic order is undecided, since the lowest states are too close to rank with confidence.", "The gap depends on the order: in r²SCAN and on the same k-points, another state, with a net moment of 1.0 μB per formula unit, has a gap that is 0.15 eV narrower."]}, "run_times": {"this_property": ["HSE06 single point with band energies (38 atoms, 3×3×3 k-mesh, bands at 3 k-points, spin-polarised): 63 s on 32 vCPUs (AMD EPYC)."]}}